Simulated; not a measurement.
{"formula": "Rb2GeCl4F2", "space_group": "C2/m", "property": "band gap", "method": {"name": "HSE06, without phonons or spin–orbit coupling, but for the values that name the coupling", "program": "dft"}, "values": {"band_gap_eV": 4.51, "gap_type": "direct", "valence_top_at": "Γ", "conduction_bottom_at": "Γ", "least_direct_gap_eV": 4.51, "band_gap_with_spin_orbit_eV": 4.51}, "structure": {"cell": {"a": 11.521, "b": 6.83, "c": 6.88, "beta": 126.59}, "sites": [["Rb", "4i", 0.2493, 0, 0.7103], ["Ge", "2a", 0, 0, 0], ["Cl", "8j", 0.0254, 0.2381, 0.7905], ["F", "4i", 0.1922, 0, 0.2336]], "relaxed_in": "r²SCAN+rVV10", "starting_structure": "a calculated one from the Alexandria database"}, "ground_state": {"method": "r²SCAN+rVV10", "program": "dft", "energy_above_hull_meV_per_atom": 33, "band_gap_eV": 3.54, "magnetic_order": "none"}, "notes_on_the_results": {"notes": ["Spin–orbit coupling doesn't change the gap in r²SCAN on this structure, and so is taken not to change HSE06's."], "on_the_method": {"known_error": "In our tests on ten ionic halides to which it gave 4 to 6 eV, HSE06 was 1.1 to 2.6 eV narrower than the measured band gap."}}, "run_times": {"this_property": ["HSE06 single point with band energies (9 atoms, 3×3×3 k-mesh, bands at 4 k-points): 9 s on 16 vCPUs (Intel Xeon).", "r²SCAN single point, 2 runs (9 atoms): 7 s (48 k-points) and 9 s (192 k-points) on 4 vCPUs (Intel Xeon).", "r²SCAN single point with band energies, 2 runs (9 atoms, 48 k-points): 4 s (bands at 5 k-points) and 13 s (bands at 68 k-points) on 4 vCPUs (Intel Xeon).", "r²SCAN+SOC single point with band energies (9 atoms, 48 k-points, with a search for the band edges over many further k-points): 14 s on 16 vCPUs (Intel Xeon).", "Together these used 8.3 vCPU-minutes.", "Of these, the runs added for a study of the band edges with spin–orbit coupling (methods run: r²SCAN, r²SCAN+SOC) used 5.9 vCPU-minutes.", "A calculation may also rest on runs that weren't added for it."]}}